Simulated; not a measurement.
{"formula": "C15H16Cl4S2Sn", "space_group": "C2/c", "property": "refractive index and optical absorption", "method": {"name": "r²SCAN+rVV10 by independent particles, moved to HSE06's gap, without excitons, local fields, phonons or spin–orbit coupling", "program": "dft", "known_error": "In our tests on three crystals of molecules or rare-gas atoms the refractive index was 6 to 9% too high, partly because their relaxed cells are denser than the measured ones."}, "notes": ["Local fields, which are strong in a molecule or a molecular ion, would lower the index most along its bonds, and can halve the birefringence.", "The onsets rest on HSE06's gap, which is too narrow in such crystals, and leave out excitons, which lower a real edge and so take back much of that error, or reverse it. In our two tests, that gap lay 0.3 and 0.4 eV above the measured edge of absorption."], "caution": "The crystal's structure or ground state is in some doubt; see the notes after the results.", "values": {"refractive_index_at_long_wavelengths": 1.88, "electronic_permittivity": 3.54, "refractive_index_at_589_nm": 2.0, "refractive_index_at_589_nm_by_polarisation": {"along b": 1.81, "at 35° from a": 1.9, "at 38° from c": 2.25}, "birefringence_at_long_wavelengths": 0.28, "birefringence_at_589_nm": 0.435, "abbe_number": null, "onset_of_direct_absorption_at_1_per_μm_eV": 2.64, "onset_above_band_gap_eV": 0.1, "onset_of_direct_absorption_at_10_per_μm_eV": 2.75, "direct_absorption_at_589_nm_per_μm": 0, "efficiency_of_an_ideal_solar_cell_0.5_μm_thick_by_direct_absorption_percent": 9.4}, "structure": {"cell": {"a": 7.747, "b": 13.724, "c": 17.441, "beta": 92.92}, "sites": [["Sn", "4e", 0, 0.0418, 0.25], ["C", "4e", 0, 0.3422, 0.25], ["C", "8f", -0.0006, 0.385, 0.0221], ["C", "8f", 0.0387, 0.3397, 0.9539], ["C", "8f", 0.0912, 0.3181, 0.6014], ["C", "8f", 0.1466, 0.283, 0.288], ["C", "8f", 0.1711, 0.4089, 0.4645], ["C", "8f", 0.1973, 0.1147, 0.4819], ["C", "8f", 0.2383, 0.1601, 0.4136], ["H", "8f", 0.057, 0.3899, 0.208], ["H", "8f", 0.0585, 0.2845, 0.6548], ["H", "8f", 0.0639, 0.0985, 0.4932], ["H", "8f", 0.1021, 0.4037, 0.0641], ["H", "8f", 0.1716, 0.3223, 0.9425], ["H", "8f", 0.2023, 0.4466, 0.4124], ["H", "8f", 0.224, 0.2461, 0.2462], ["H", "8f", 0.2319, 0.3296, 0.3236], ["S", "8f", 0.0604, 0.1916, 0.3512], ["Cl", "8f", 0.0711, 0.0759, 0.8489], ["Cl", "8f", 0.2053, 0.4401, 0.7854]], "relaxed_in": "r²SCAN+rVV10", "starting_structure": "a measured one from the Crystallography Open Database"}, "ground_state": {"method": "r²SCAN+rVV10", "program": "dft", "energy_above_hull_meV_per_atom": 102, "magnetic_order": "none"}, "notes_on_the_results": {"notes": ["Every transition is moved up by 0.58 eV, which makes the least direct gap 2.64 eV, as in HSE06. The band gap in HSE06 is 2.54 eV, and without phonons nothing is absorbed between the two.", "The transition across r²SCAN+rVV10's least direct gap, at Γ, is allowed: its Kane energy 2|p|²/m is 1.07 eV, as a mean over polarisations.", "Some polarisation reaches 1 per μm at 2.64 eV, and at 3.16 eV all of them do, a spread of 0.52 eV. The first polarisation lies at 32° from c and the last at 33° from a, 86° apart.", "Up to 10 eV, the mean ε₂, smoothed by 0.1 eV, has peaks of 2.0 at 2.9 eV, 3.5 at 5.7 eV and 2.9 at 8.3 eV.", "The mean index rises by 0.2060 from 656 to 486 nm, for an Abbe number of 4.8, which doesn't count, since the crystal absorbs at or near those wavelengths.", "Sunlight (AM1.5G) offers 5.7 mA/cm² above the band gap of 2.54 eV, of which a film 500 nm thick on a mirror, with no reflection at its front, absorbs 4.5 by direct transitions. With only the radiative loss of a perfect absorber with that gap, a film's efficiency would be 9.4%.", "The remaining notes are on the crystal's structure and ground state.", "In our tests on crystals of molecules, so narrow a gap in r²SCAN+rVV10 was typically 25 to 40% narrower than HSE06's, which may itself be too narrow."]}, "run_times": {"this_property": ["HSE06 single point with band energies (76 atoms, 9 k-points, bands at 5 k-points): 33 s on 32 vCPUs (Intel Xeon).", "r²SCAN+rVV10 single point with independent-particle optics (76 atoms, 24 k-points, 12-point k-mesh for the optics, 337 bands, k·p interpolation between the k-points): 71 s on 16 vCPUs (Intel Xeon).", "r²SCAN+rVV10 single point with independent-particle optics (76 atoms, 24 k-points, 1 k-point for the optics, 103 empty bands): 67 s on 16 vCPUs (Intel Xeon).", "Together these used 54 vCPU-minutes."]}}